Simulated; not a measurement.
{"formula": "La3YSe6", "space_group": "P2_1/c", "property": "orbital make-up of the electronic states", "method": {"name": "r²SCAN+rVV10, with Löwdin's projections of the states", "program": "our DFT code", "known_error": "In our tests on 61 crystals, our DFT code and VASP agreed within 0.05 eV on a centre and 1 point on a share nine times in ten, but another choice of orbitals often changes a share by 10 to 60% of itself, and typically moves a centre by 0.1 eV, or by 0.3 for an early metal's d and 0.7 for a metal's p."}, "notes": ["Our DFT code projects the states on free atoms' orbitals, made orthogonal by Löwdin's method, and our own script averages over energy, so counts and shares are approximate.", "A shell's centre is the mean energy of the middle 80% of its filled states, over all its element's atoms, and its marks are the means around their 10% and 90% points. Its count includes its share of the bonds, so a formally empty shell has one too.", "The shares of the highest filled and the lowest empty state are means over any states that are degenerate with them. Those within 0.3 eV can differ, since a flatter band nearby can outweigh that state.", "The rest of the states lies in shells that aren't named, such as most elements' outer s, or in no orbital, as between the atoms. Most metals' empty p shells aren't projected on, so their neighbours' counts and shares take in part of that weight.", "The d shells of La and Y are wide enough to take in part of the neighbours' states, so their weight in the filled states can be too high.", "The f shell of La is empty in the free atom, so its count is mixed in from other states, and its weight in the filled states depends much on the projection.", "r²SCAN puts the empty f levels of La too low, so their share of the lowest empty states can be too high.", "These states are calculated without spin–orbit coupling, which would split Se 4p.", "The remaining notes are on the crystal's structure and ground state.", "The gap in r²SCAN+rVV10 is typically 20 to 30% too narrow, by our tests."], "caution": "The crystal's structure or ground state is in some doubt; see the notes after the results.", "structure": {"cell": {"a": 7.087, "b": 7.842, "c": 12.654, "beta": 122.93}, "sites": [["La", "2a", 0, 0, 0], ["La", "4e", 0.2933, 0.0987, 0.7528], ["Y", "2d", 0.5, 0, 0.5], ["Se", "4e", 0.102, 0.0615, 0.258], ["Se", "4e", 0.2563, 0.679, 0.0775], ["Se", "4e", 0.4114, 0.188, 0.0766]], "relaxed_in": "r²SCAN+rVV10", "starting_structure": "a calculated one from the Alexandria database"}, "values": {"filled_shells": {"La 5d": {"electrons_per_atom": 1.7, "centre_eV": null, "lower_mark_eV": null, "upper_mark_eV": -0.9}, "La 4f": {"electrons_per_atom": 0.2, "centre_eV": -1.2, "lower_mark_eV": -3.8, "upper_mark_eV": -0.4}, "Y 4d": {"electrons_per_atom": 1.8, "centre_eV": null, "lower_mark_eV": null, "upper_mark_eV": -1.1}, "Se 4p": {"electrons_per_atom": 4.7, "centre_eV": -1.71, "lower_mark_eV": -2.9, "upper_mark_eV": -0.6}}, "shares_within_0.3_eV_of_the_valence_band_top_percent": {"Se 4p": 88, "La 4f": 5, "La 5d": 4, "Y 4d": 1, "the rest": 2}, "shares_within_0.3_eV_of_the_conduction_band_bottom_percent": {"La 5d": 46, "La 4f": 29, "Y 4d": 16, "Se 4p": 5, "the rest": 5}, "shares_of_the_highest_filled_state_percent": {"Se 4p": 91, "La 4f": 4, "La 5d": 3, "the rest": 2}, "shares_of_the_lowest_empty_state_percent": {"La 5d": 62, "Y 4d": 19, "La 4f": 9, "Se 4p": 6, "the rest": 5}}, "ground_state": {"method": "r²SCAN+rVV10", "program": "our DFT code", "energy_above_hull_meV_per_atom": 76, "magnetic_order": "none"}, "notes_on_the_results": {"notes": ["Part of La 5d lies far down, among the s bands, which pull its lower mark down to −10.6 eV, and can pull its centre too, which comes out at −2.79 eV, so neither is given as a value.", "Part of Y 4d lies far down, among the s bands, which pull its lower mark down to −11.2 eV, and can pull its centre too, which comes out at −2.97 eV, so neither is given as a value.", "Energies are from the valence-band top, and states are counted down to −12 eV, or −17 for La 5d, Y 4d and Se 4p. A shell may have gaps between its marks, so its centre is a mean and needn't be a level. Weight in a distant band can pull a mark far out, and the centre too.", "The remaining notes are on the crystal's structure and ground state.", "The crystal lies 76 meV per atom above another structure of this formula, one built by analogy with a form of La₃LuSe₆, in space group Pnnm."]}, "run_times": {"this_property": ["Our DFT code, r²SCAN+rVV10 single point with density of states (20 atoms, 48 k-points, 336-point k-mesh for the density of states): 2.6 min on 16 vCPUs (Intel Xeon)."]}}